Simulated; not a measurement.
{"formula": "CrCuAl2", "space_group": "P4/mmm", "property": "plasma frequency and Fermi velocity", "method": {"name": "r²SCAN", "program": "The DFT code and BoltzTraP2 26.3.1", "known_error": "In our tests on 28 metals, its plasma frequencies missed the measured ones by 13% in the median and were mostly too high, most of all in the magnets Fe and FeSn, at 1.7 and 2.6 times the measured."}, "notes": ["BoltzTraP2 interpolated the bands from 180 irreducible k-points. The sums over the Fermi surface are at 300 K, without spin–orbit coupling. The plasma frequency is Drude's, unscreened. All electrons are taken to have one mean free path λ, which isn't calculated. Correlations that make electrons heavier are left out.", "These are the figures of the magnetic order that is given, and can change much with that order.", "The remaining notes are on the crystal's structure and ground state.", "r²SCAN puts the magnetic metals Cr, Fe and Co too low in energy beside many of their compounds, so one that has been made can seem unstable, most of all where that element is among its competing phases.", "r²SCAN can give a metal moments that are too large, or that the real one lacks, and can choose the wrong order."], "values": {"plasma_frequency_eV": 3.69, "rms_fermi_velocity_1e5_m_per_s": 3.91, "resistivity_times_mean_free_path_1e-16_ohm_m2": 14.9, "lowest_plasma_frequency_eV": 3.6, "highest_plasma_frequency_eV": 3.86, "resistivity_times_mean_free_path_along_best_axis_1e-16_ohm_m2": 14.6, "resistivity_times_mean_free_path_along_worst_axis_1e-16_ohm_m2": 15.6}, "structure": {"cell": {"a": 4.059, "c": 3.295}, "sites": [["Cr", "1a", 0, 0, 0], ["Cu", "1c", 0.5, 0.5, 0], ["Al", "2e", 0, 0.5, 0.5]], "relaxed_in": "r²SCAN", "starting_structure": "a calculated one from the Alexandria database"}, "ground_state": {"method": "r²SCAN", "program": "dft", "energy_above_hull_meV_per_atom": 55, "magnetic_order": "antiferromagnetic"}, "notes_on_the_results": {"notes": ["The plasma frequency is 3.60 eV in the ab plane and 3.86 along c, with a root mean square of 3.69. On their own k-mesh, these sums have 0.46 states per eV and atom at the Fermi level.", "The resistivity times λ is 14.6 × 10⁻¹⁶ Ω m² in the ab plane and 15.6 along c, with a harmonic mean of 14.9."]}, "run_times": {"this_property": ["r²SCAN single point with band energies, 3 runs (8 atoms, 810 k-points, spin-polarised): from 8 s (bands at 75 k-points) to 13 s (bands at 320 k-points) on 16 vCPUs (AMD EPYC), summing to 33 s.", "BoltzTraP2, band interpolation and Boltzmann transport, 2 runs (8 atoms, 10 bands): 7 s (75 irreducible k-points) and 7 s (180 irreducible k-points) on 4 vCPUs (Intel Xeon).", "Together these used 9.7 vCPU-minutes."]}}